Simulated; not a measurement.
{"material": "amorphous Zr₆₁Ta₃₃Nb₆ oxide", "family": "optical oxide films and glasses", "design": {"base": "Zr", "second": "Nb", "second_percent": 6, "third": "Ta", "third_percent": 33, "fourth": null, "fourth_percent": 0}, "nominal_atomic_percent": {"Nb": 1.88, "O": 68.7, "Ta": 10.33, "Zr": 19.09}, "method": "One cell of this glass, which learned potentials quenched from the melt and DFT then relaxed. One cell's values scatter about the glass's. Springs kept the hot anions from pairing. So fast a quench leaves more disorder than a real glass has, and the composition may really crystallise or unmix. VASP then calculated the cells in r²SCAN+rVV10 at one k-point, without spin. A cell counts as relaxed if no force is over 0.15 eV/Å. A learned potential proposes how the ions follow a strain or a field, and directions in which it slides are pinned. That can leave one cell's modulus a fifth too high. The moduli are Voigt's averages, an upper bound. Neighbours are counted within 1.32 times the cation's usual distance to its three nearest anions, and their means are over the cations. The mean bond length averages each kind of bond's median. The formation energy is from the elements' crystals and molecules, whose runs had their own cutoff and k-meshes, with no correction. The electrons' responses are plain r²SCAN's. The spectrum is of independent electrons on a finer mesh, with the empty bands raised by HSE06's shift. Tauc's line is fitted where α is 30,000 to 200,000 per cm, and no gap is given where it ends well below the cells' lowest transitions. The index is at 633 nm, from ε∞ in a finite field, with that spectrum's dispersion.", "check_against_measurements": {"summary": "Against measurements on dense films and bulk glasses of oxides and oxynitrides, this method's mean error, and its root-mean-square error in a change, were: density 1% low and 5% (45 cases); Young's modulus 18% low and 21% (29 cases); index 1% high and 3% (34 cases); dielectric constant κ 3% low and 37% (76 cases); Tauc gap 13% low and 23% (31 cases, and 1 with no value). Over amorphous materials of all sorts, they were 1% high and 2% for 50 bond lengths, and 1% high and 13% for 53 coordination numbers. No formation energy or thermal conductivity was compared.", "properties": {"density": {"bar": "met", "least_change_taken_as_resolved": "12%"}, "Young's modulus": {"bar": "missed, with an error in a change of 21% (23% among films), against a bar of 11% and 64% for predicting no change", "least_change_taken_as_resolved": "26%"}, "refractive index": {"bar": "missed, with an error in a change of 4.1% among films, against a bar of 3.5% and 19% for predicting no change", "least_change_taken_as_resolved": "7%"}, "dielectric constant κ": {"bar": "missed, with an error in a change of 37% (45% among films), against a bar of 15% and 90% for predicting no change", "least_change_taken_as_resolved": "57%"}, "Tauc gap": {"bar": "missed, with an error in a change of 23%, against a bar of 9% and 39% for predicting no change", "least_change_taken_as_resolved": "26%"}, "mean bond length": {"bar": "missed, with an error in a change of 2.7% among films, against a bar of 2% and 22% for predicting no change", "least_change_taken_as_resolved": "4%"}, "mean coordination number": {"bar": "missed, with an error in a change of 13% (15% among films), against a bar of 10% and 69% for predicting no change", "least_change_taken_as_resolved": "17%"}}}, "known_limit": "In the comparison with measurements, five of nine films with much La or Zr had a calculated κ of 1.6 to 1.8 times the measured one, though two of LaLuO₃ had a third too little. So a rise in κ that comes from adding either may not be real.", "atoms_in_the_cell": {"Nb": 2, "O": 68, "Ta": 10, "Zr": 19}, "density_g_per_cm3": 6.032, "youngs_modulus_gpa": 107.772, "mean_coordination": 6.129, "mean_bond_length_angstrom": 2.067, "formation_energy_ev_per_atom": -3.351, "static_dielectric_constant": 19.763, "refractive_index": 2.129, "tauc_gap_ev": 4.577, "bulk_modulus_gpa": 99.862, "shear_modulus_gpa": 40.819, "electronic_dielectric_constant": 4.362, "hse06_gap_between_levels_at_gamma_ev": 4.449, "failures": [], "structure_from_the_learned_potential": {"cubic_cell_side_angstrom": 11.1, "positions_angstrom": {"Nb": [[8.388, 5.749, 10.616], [3.098, 4.85, 0.069]], "O": [[7.658, 4.275, 3.366], [5.603, 9.897, 4.978], [7.861, 10.255, 7.22], [4.457, 3.918, 1.066], [9.501, 9.79, 9.787], [7.07, 7.624, 6.697], [6.951, 1.049, 5.139], [4.875, 8.738, 1.377], [8.264, 1.686, 2.492], [0.962, 10.157, 0.19], [3.345, 8.116, 9.648], [0.033, 7.928, 5.075], [10.563, 3.517, 3.133], [1.282, 4.765, 0.714], [1.534, 9.964, 4.877], [11.003, 1.938, 0.418], [3.962, 4.719, 3.45], [8.892, 9.767, 4.773], [3.661, 2.848, 8.109], [2.772, 7.35, 4.801], [3.708, 0.688, 3.911], [3.303, 6.501, 0.764], [4.621, 0.109, 7.036], [5.931, 9.963, 8.941], [9.066, 3.703, 9.714], [2.026, 2.918, 10.279], [6.534, 4.633, 5.669], [8.62, 6.335, 5.334], [0.764, 7.629, 0.273], [10.522, 1.032, 4.432], [3.481, 10.371, 0.008], [10.644, 10.794, 6.822], [6.029, 0.006, 2.2], [2.103, 9.647, 7.791], [5.767, 2.749, 3.048], [6.83, 6.887, 10.872], [2.163, 3.002, 4.196], [5.999, 6.3, 2.203], [2.564, 9.202, 2.426], [9.539, 10.794, 1.533], [3.474, 5.134, 6.409], [7.553, 1.037, 10.731], [3.456, 1.423, 1.37], [7.436, 9.59, 0.389], [0.463, 5.12, 5.586], [5.069, 2.605, 5.524], [4.384, 8.459, 7.381], [10.323, 7.685, 7.573], [9.752, 6.062, 3.147], [7.077, 3.591, 7.834], [10.794, 8.359, 2.543], [7.723, 8.24, 2.716], [0.224, 5.343, 9.072], [3.466, 5.282, 9.42], [1.185, 0.913, 2.473], [1.874, 1.469, 6.492], [8.707, 2.846, 5.456], [7.226, 4.453, 0.501], [8.231, 6.076, 8.774], [5.603, 5.809, 7.768], [2.313, 0.58, 9.278], [0.12, 2.74, 8.411], [8.71, 1.274, 7.985], [1.705, 6.919, 7.325], [9.451, 4.745, 6.976], [9.891, 4.847, 0.521], [1.392, 6.351, 3.03], [9.324, 7.225, 0.355]], "Ta": [[6.207, 4.52, 2.023], [1.485, 8.237, 3.791], [8.863, 3.12, 7.99], [7.694, 0.295, 1.316], [0.024, 6.054, 7.389], [1.952, 2.081, 8.242], [7.511, 5.875, 6.959], [5.065, 0.539, 5.313], [6.935, 3.018, 4.666], [6.595, 8.046, 1.245]], "Zr": [[7.874, 10.704, 9.234], [2.45, 5.284, 4.591], [10.304, 9.201, 0.414], [9.227, 7.942, 4.032], [10.997, 6.237, 1.564], [3.621, 6.742, 7.953], [3.715, 9.986, 8.863], [4.144, 10.621, 1.982], [3.692, 2.761, 2.967], [2.587, 8.431, 0.407], [1.756, 0.933, 0.297], [0.557, 9.157, 6.757], [6.128, 9.314, 6.885], [9.781, 4.627, 4.582], [10.331, 1.699, 2.422], [9.038, 0.279, 5.839], [4.961, 3.965, 7.124], [0.042, 3.69, 10.396], [1.402, 0.893, 4.573]]}}, "structure_relaxed_by_dft": {"cubic_cell_side_angstrom": 10.986, "positions_angstrom": {"Nb": [[8.052, 5.676, 10.588], [2.974, 4.824, 10.974]], "O": [[7.477, 4.251, 3.22], [5.552, 9.622, 4.803], [7.809, 10.045, 7.138], [4.256, 3.848, 0.975], [9.399, 9.693, 9.663], [6.976, 7.387, 6.168], [6.998, 0.816, 4.893], [5.095, 8.727, 1.329], [8.13, 1.82, 2.631], [0.803, 10.066, 0.268], [3.044, 7.971, 9.4], [0.268, 7.68, 5.189], [10.507, 3.64, 3.038], [1.17, 4.785, 0.711], [1.513, 9.896, 4.739], [10.85, 1.981, 0.38], [4.107, 4.67, 3.287], [9.479, 9.601, 5.192], [3.677, 2.713, 8.06], [2.959, 7.222, 4.718], [3.655, 0.652, 3.778], [3.166, 6.499, 0.687], [4.645, 0.024, 6.84], [5.843, 9.771, 8.838], [8.819, 3.619, 9.832], [1.941, 3.008, 10.085], [6.786, 4.472, 5.563], [9.132, 6.384, 5.773], [0.41, 7.529, 0.256], [10.468, 1.029, 4.313], [3.352, 10.117, 10.868], [10.678, 0.157, 6.931], [5.935, 0.093, 2.224], [2.09, 9.577, 7.477], [5.609, 2.646, 2.947], [6.628, 6.931, 10.726], [2.231, 3.051, 4.091], [6.076, 6.415, 2.353], [2.571, 8.991, 2.3], [9.437, 10.855, 1.627], [3.579, 4.923, 6.269], [7.392, 1.102, 10.637], [3.477, 1.294, 1.122], [7.543, 9.609, 0.451], [0.513, 4.912, 5.516], [5.275, 2.452, 5.487], [4.376, 8.309, 7.284], [10.391, 7.85, 7.702], [9.482, 6.025, 3.306], [7.0, 3.575, 7.884], [10.728, 8.245, 2.686], [7.782, 8.48, 2.937], [0.053, 5.29, 8.861], [3.488, 5.186, 9.252], [1.301, 1.166, 2.403], [1.878, 1.662, 6.357], [8.716, 2.641, 5.322], [6.818, 4.493, 0.496], [8.154, 6.055, 8.718], [5.601, 5.722, 7.613], [2.172, 0.57, 9.109], [10.916, 2.668, 8.385], [8.425, 1.213, 7.918], [1.696, 6.582, 7.159], [9.308, 4.488, 6.941], [9.653, 4.958, 0.548], [1.391, 6.214, 3.063], [8.823, 7.237, 0.733]], "Ta": [[5.896, 4.6, 2.165], [1.6, 8.105, 3.82], [8.812, 3.022, 8.105], [7.566, 0.432, 1.365], [10.865, 6.128, 7.18], [1.874, 2.129, 8.159], [7.462, 5.726, 6.916], [5.087, 0.406, 5.104], [6.998, 2.799, 4.434], [6.789, 7.979, 1.378]], "Zr": [[7.699, 10.56, 9.174], [2.509, 5.135, 4.542], [9.933, 9.143, 0.483], [9.249, 7.901, 4.194], [10.775, 6.184, 1.739], [3.564, 6.578, 7.756], [3.643, 9.813, 8.661], [4.092, 10.376, 1.826], [3.586, 2.63, 2.704], [2.265, 8.31, 0.245], [1.662, 0.904, 0.222], [0.372, 9.3, 6.633], [6.113, 9.072, 6.703], [9.727, 4.517, 4.655], [10.247, 1.79, 2.388], [9.023, 0.403, 5.912], [5.037, 3.758, 7.085], [10.923, 3.803, 10.298], [1.45, 0.937, 4.52]]}}, "run_times": ["melt and quench on the learned potential PET-MAD-S 1.6 (with VASP's single points, to correct its pressure), 6 runs (99 atoms): 7,090 to 7,697 s each on 4 vCPUs (AMD EPYC).", "r²SCAN+rVV10 relaxation in VASP, 6 runs (99 atoms): 377 to 1,025 s each on 16 vCPUs (AMD EPYC, Intel Xeon).", "r²SCAN response to a field in VASP, 4 runs (99 atoms): 1,644 to 1,922 s each on 16 vCPUs (AMD EPYC).", "r²SCAN+rVV10 force constants in VASP, 4 runs (99 atoms): 458 to 792 s each on 16 vCPUs (AMD EPYC, Intel Xeon).", "r²SCAN+rVV10 elastic constants in VASP, 6 runs (99 atoms): 741 to 1,479 s each on 16 vCPUs (AMD EPYC, Intel Xeon).", "HSE06 levels in VASP, 4 runs (99 atoms): 213 to 729 s each on 16 vCPUs (AMD EPYC).", "r²SCAN optical spectrum in VASP, 4 runs (99 atoms): 616 to 1,154 s each on 16 vCPUs (AMD EPYC, Intel Xeon)."]}